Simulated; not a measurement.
{"formula": "Co3Ga16", "space_group": "Ccce", "property": "orbital make-up of the electronic states", "method": {"name": "r²SCAN, with Löwdin's projections of the states", "program": "our DFT code", "known_error": "In our tests on 61 crystals, our DFT code and VASP agreed within 0.05 eV on a centre and 1 point on a share nine times in ten, but another choice of orbitals often changes a share by 10 to 60% of itself, and typically moves a centre by 0.1 eV, or by 0.3 for an early metal's d and 0.7 for a metal's p."}, "notes": ["Our DFT code projects the states on free atoms' orbitals, made orthogonal by Löwdin's method, and our own script averages over energy, so counts and shares are approximate.", "A shell's centre is the mean energy of the middle 80% of its filled states, over all its element's atoms, and its marks are the means around their 10% and 90% points. Its count includes its share of the bonds, so a formally empty shell has one too.", "Energies are from the Fermi level, and states are counted down to −12 eV, or −17 for Ga 4s and Ga 4p. A shell may have gaps between its marks, so its centre is a mean and needn't be a level. Weight in a distant band can pull a mark far out, and the centre too.", "Densities of states are of both spins, and are converged to about 5%, except beside narrow peaks and in dips. Those at the Fermi level are averaged over about 0.1 eV, so beside a steep edge they take in its tail.", "The rest of the states lies in shells that aren't named, such as most elements' outer s, or in no orbital, as between the atoms. Most metals' empty p shells aren't projected on, so their neighbours' counts and shares take in part of that weight.", "The remaining notes are on the crystal's structure and ground state.", "r²SCAN puts the magnetic metals Cr, Fe and Co too low in energy beside many of their compounds, so one that has been made can seem unstable, most of all where that element is among its competing phases."], "structure": {"origin_choice": 2, "cell": {"a": 6.346, "b": 29.423, "c": 6.335}, "sites": [["Co", "4a", 0, 0.25, 0.25], ["Co", "8f", 0, 0.0909, 0.25], ["Ga", "8f", 0, 0.0113, 0.25], ["Ga", "8f", 0, 0.171, 0.25], ["Ga", "16i", 0.1477, 0.1274, 0.6006], ["Ga", "16i", 0.1539, 0.2175, 0.5959], ["Ga", "16i", 0.1612, 0.0617, 0.9112]], "relaxed_in": "r²SCAN", "starting_structure": "a guess, made by putting other elements into another crystal's structure, and relaxing or resizing it with learned potentials"}, "values": {"filled_shells": {"Co 3d": {"electrons_per_atom": 8.0, "centre_eV": -1.96, "lower_mark_eV": -3.7, "upper_mark_eV": -1.0}, "Ga 4s": {"electrons_per_atom": 1.1, "centre_eV": -6.54, "lower_mark_eV": -10.8, "upper_mark_eV": -2.1}, "Ga 4p": {"electrons_per_atom": 2.0, "centre_eV": -4.41, "lower_mark_eV": -9.6, "upper_mark_eV": -1.0}}, "states_at_the_fermi_level_per_eV_per_atom": 0.21, "mean_states_per_eV_per_atom_in_ranges_from_the_fermi_level": {"−1.5 to 0 eV": 0.47, "−0.3 to 0 eV": 0.2, "0 to 0.3 eV": 0.24, "0 to 1.5 eV": 0.34}, "shares_at_the_fermi_level_percent": {"Ga 4p": 45, "Co 3d": 28, "Ga 4s": 24, "the rest": 3}, "states_at_the_fermi_level_per_eV_per_atom_of_its_element": {"Co 3d": 0.37, "Ga 4s": 0.061, "Ga 4p": 0.11}}, "ground_state": {"method": "r²SCAN", "program": "our DFT code", "energy_above_hull_meV_per_atom": 15, "magnetic_order": "none"}, "notes_on_the_results": {"notes": ["Within 1.5 eV of the Fermi level the density of states, per eV and atom and averaged over about 0.1 eV, is highest (0.80) at −1.10 eV. Within 1.5 eV of the Fermi level it is lowest (0.19) at −0.10 eV."]}, "run_times": {"this_property": ["Our DFT code, r²SCAN single point with density of states (38 atoms, 6×6×6 k-mesh, 11×11×11 k-mesh for the density of states): 7.1 min on 16 vCPUs (AMD EPYC)."]}}